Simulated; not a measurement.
{"formula": "Hf2RuSi2", "space_group": "C2/m", "property": "relaxed structure and formation energy", "method": {"name": "r²SCAN", "program": "dft", "known_error": "On alloys and other crystals with few anions or none in our tests, it missed measured formation enthalpies by 0.05 eV per atom and volumes by 1.5% on average. Its competing phases and elements may have used any of our builds. Put on one zero, their energies agreed within 0.13 meV per atom in nine of ten, but about one magnetic run in fifty ended in another state."}, "notes": ["A learned potential took the relaxation's first steps, and DFT finished it. No distortion of lower symmetry was looked for, except any that an order of spins or orbitals brings, so the crystal may be unstable against one.", "The values with spin–orbit coupling rest on a further run, with no atom moved. All the others leave it out.", "The hull is built from a list of measured and predicted phases of these elements, in the same method. Most of those were relaxed by a learned potential and then loosely by DFT, which in a few left the potential's cell as it was.", "In our tests the cohesive energies of 22 transition metals missed by 0.4 eV per atom on average, and a compound carries its elements' errors in proportion.", "The states at the Fermi level are averaged over about 0.1 eV.", "A label such as Hf1 counts that element's sites, in the structure's order.", "The formation energy is relative to hcp Hf, hcp Ru and diamond Si."], "values": {"formation_energy_eV_per_atom": -0.909, "energy_above_hull_meV_per_atom": 30, "cohesive_energy_eV_per_atom": 6.58, "band_gap_eV": 0.0, "states_at_fermi_level_per_eV_per_atom": 0.35, "unenhanced_sommerfeld_coefficient_mJ_per_K2_per_mol_of_atoms": 0.83, "density_g_per_cm3": 10.39, "volume_Å3_per_atom": 16.44, "magnetic_order": "none", "formation_energy_with_spin_orbit_eV_per_atom": -0.911, "band_gap_with_spin_orbit_eV": 0.0, "states_at_fermi_level_with_spin_orbit_per_eV_per_atom": 0.35, "dimensions_of_bonding": 3, "is_polar": false, "nearest_neighbours_Å": {"Ru–Si": 2.32, "Hf–Si": 2.7}, "neighbours": {"Hf1": "6 Si (2 at 2.70, 2 at 2.84 and 2 at 2.91 Å), 4 Ru (2 at 2.89, 1 at 2.92 and 1 at 2.95 Å) and 5 Hf at 3.34 to 3.48 Å [1 more Si at 3.27 Å]", "Hf2": "6 Si at 2.74 to 2.91 Å, 2 Ru at 3.14 Å and 7 Hf at 3.23 to 3.48 Å", "Ru": "4 Si (2 at 2.32, 1 at 2.39 and 1 at 2.45 Å), 6 Hf at 2.89 to 3.14 Å and 2 Ru at 2.97 Å", "Si1": "3 Ru (2 at 2.32 and 1 at 2.39 Å), 1 Si at 2.45 Å and 5 Hf (1 at 2.74, 2 at 2.84 and 2 at 2.91 Å)", "Si2": "1 Ru at 2.45 Å, 1 Si at 2.47 Å and 7 Hf at 2.70 to 2.91 Å"}, "lowest_mixture_of_other_formulas": [{"formula": "HfRuSi", "space_group": "Ima2", "share_of_atoms": 0.6, "formation_energy_eV_per_atom": -0.994, "structure_is_from": "the Materials Project"}, {"formula": "HfSi", "space_group": "Pnma", "share_of_atoms": 0.4, "formation_energy_eV_per_atom": -0.857, "structure_is_from": "the Materials Project"}], "energy_above_that_mixture_meV_per_atom": 30}, "structure": {"cell": {"a": 9.917, "b": 3.994, "c": 9.423, "beta": 118.28}, "sites": [["Hf", "4i", 0.0059, 0, 0.1801], ["Hf", "4i", 0.1849, 0, 0.5987], ["Ru", "4i", 0.2757, 0, 0.1272], ["Si", "4i", 0.3597, 0, 0.9272], ["Si", "4i", 0.482, 0, 0.621]], "relaxed_in": "r²SCAN", "before_relaxation": {"source": "a calculated one from the Alexandria database", "space_group": "C2/m", "cell": {"a": 9.955, "b": 4.014, "c": 9.452, "beta": 118.22}, "sites": [["Hf", "4i", 0.0061, 0, 0.1804], ["Hf", "4i", 0.1847, 0, 0.5988], ["Ru", "4i", 0.2759, 0, 0.128], ["Si", "4i", 0.3603, 0, 0.927], ["Si", "4i", 0.481, 0, 0.6204]]}}, "notes_on_the_results": {"notes": ["Another structure of this formula, one from OQMD in space group P4/mbm, lies 15 meV per atom below the crystal. That structure has a formation energy of −0.924 eV per atom and 16.2 Å³ per atom, and is listed with 10 atoms in its primitive cell. On its own mesh of k-points, that structure's gap is zero in r²SCAN.", "No lower state came from starting with parallel or opposed spins."]}, "run_times": {"relaxation_and_ground_state": ["The learned potential PET-MAD, first guess at the structure, which DFT may not use (10 atoms): 9 s on 4 vCPUs (Intel Xeon).", "r²SCAN single point, 5 runs (10 atoms): from 15 s (240 k-points, light settings) to 20 s (72 k-points, spin-polarised) on 4 vCPUs (Intel Xeon), summing to 87 s.", "r²SCAN single point, 9 runs: from 8 s (10 atoms, 240 k-points, spin-polarised, light settings) to 50 s (20 atoms, 120 k-points, spin-polarised, light settings) on 16 vCPUs, summing to 3.6 min.", "r²SCAN relaxation (10 atoms, 288 k-points, 6 steps): 20 s on 16 vCPUs (Intel Xeon).", "r²SCAN single point with band energies (10 atoms, 288 k-points, bands at 432 k-points): 63 s on 16 vCPUs (Intel Xeon).", "r²SCAN single point with density of states (10 atoms, 135 k-points, 1,080-point k-mesh for the density of states): 12 s on 16 vCPUs (Intel Xeon).", "r²SCAN+SOC single point with density of states (10 atoms, 135 k-points, 1,080-point k-mesh for the density of states): 47 s on 16 vCPUs (Intel Xeon).", "Together these used 1.7 vCPU-hours."]}}